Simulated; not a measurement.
{"formula": "C12H9NO4S2", "space_group": "P-1", "property": "electric field gradients and quadrupole couplings", "method": {"name": "r²SCAN+rVV10", "program": "dft", "known_error": "In our tests on 74 crystals, 83 quadrupole couplings of various elements lay typically 10% from the measured ones, and within 25% four times in five, though small ones can be far off."}, "notes": ["The gradients are for atoms at rest. Vzz is the tensor's principal value of largest size. A coupling is the size of eQVzz/h, for the isotope's tabulated quadrupole moment Q (Stone, IAEA, INDC(NDS)-0833, 2021). A site's number counts its element's sites in the structure's order.", "Our tests had no ²H, and no ¹⁴N in a molecule. Where water or a CH₃, NH₃ or NH₄ group turns, a measured coupling is an average, and can be far smaller.", "The remaining notes are on the crystal's structure and ground state.", "In a crystal of molecules, the gap in r²SCAN+rVV10 was typically 35 to 45% narrower than by G₀W₀ in our tests."], "caution": "Some of these results are doubtful; see the notes after them.", "values": {"sites": {"C1": {"Vzz_1e21_V_per_m2": -2.08, "asymmetry": 0.18}, "C2": {"Vzz_1e21_V_per_m2": 3.18, "asymmetry": 0.19}, "C3": {"Vzz_1e21_V_per_m2": -2.72, "asymmetry": 0.16}, "C4": {"Vzz_1e21_V_per_m2": 3.54, "asymmetry": 0.35}, "C5": {"Vzz_1e21_V_per_m2": 3.2, "asymmetry": 0.35}, "C6": {"Vzz_1e21_V_per_m2": -1.84, "asymmetry": 0.03}, "C7": {"Vzz_1e21_V_per_m2": 3.57, "asymmetry": 0.1}, "C8": {"Vzz_1e21_V_per_m2": 3.61, "asymmetry": 0.06}, "C9": {"Vzz_1e21_V_per_m2": -1.82, "asymmetry": 0.24}, "C10": {"Vzz_1e21_V_per_m2": 3.49, "asymmetry": 0.08}, "C11": {"Vzz_1e21_V_per_m2": 3.04, "asymmetry": 0.05}, "C12": {"Vzz_1e21_V_per_m2": 3.14, "asymmetry": 0.3}, "H1": {"Vzz_1e21_V_per_m2": 2.83, "asymmetry": 0.05, "isotope": "2H", "quadrupole_coupling_size_MHz": 0.195, "highest_NQR_line_MHz": 0.149}, "H2": {"Vzz_1e21_V_per_m2": 2.89, "asymmetry": 0.05, "isotope": "2H", "quadrupole_coupling_size_MHz": 0.2, "highest_NQR_line_MHz": 0.153}, "H3": {"Vzz_1e21_V_per_m2": 2.86, "asymmetry": 0.05, "isotope": "2H", "quadrupole_coupling_size_MHz": 0.198, "highest_NQR_line_MHz": 0.151}, "H4": {"Vzz_1e21_V_per_m2": 2.81, "asymmetry": 0.06, "isotope": "2H", "quadrupole_coupling_size_MHz": 0.194, "highest_NQR_line_MHz": 0.149}, "H5": {"Vzz_1e21_V_per_m2": 2.85, "asymmetry": 0.04, "isotope": "2H", "quadrupole_coupling_size_MHz": 0.197, "highest_NQR_line_MHz": 0.149}, "H6": {"Vzz_1e21_V_per_m2": 2.86, "asymmetry": 0.05, "isotope": "2H", "quadrupole_coupling_size_MHz": 0.197, "highest_NQR_line_MHz": 0.15}, "H7": {"Vzz_1e21_V_per_m2": 2.78, "asymmetry": 0.07, "isotope": "2H", "quadrupole_coupling_size_MHz": 0.192, "highest_NQR_line_MHz": 0.148}, "H8": {"Vzz_1e21_V_per_m2": 3.22, "asymmetry": 0.2, "isotope": "2H", "quadrupole_coupling_size_MHz": 0.223, "highest_NQR_line_MHz": 0.178}, "H9": {"Vzz_1e21_V_per_m2": 2.88, "asymmetry": 0.06, "isotope": "2H", "quadrupole_coupling_size_MHz": 0.199, "highest_NQR_line_MHz": 0.152}, "O1": {"Vzz_1e21_V_per_m2": 12.0, "asymmetry": 0.08, "isotope": "17O", "quadrupole_coupling_size_MHz": 7.42, "highest_NQR_line_MHz": 2.22}, "O2": {"Vzz_1e21_V_per_m2": 11.3, "asymmetry": 0.19, "isotope": "17O", "quadrupole_coupling_size_MHz": 6.98, "highest_NQR_line_MHz": 2.08}, "O3": {"Vzz_1e21_V_per_m2": 12.3, "asymmetry": 0.16, "isotope": "17O", "quadrupole_coupling_size_MHz": 7.6, "highest_NQR_line_MHz": 2.27}, "O4": {"Vzz_1e21_V_per_m2": 11.5, "asymmetry": 0.13, "isotope": "17O", "quadrupole_coupling_size_MHz": 7.11, "highest_NQR_line_MHz": 2.12}, "N": {"Vzz_1e21_V_per_m2": -10.5, "asymmetry": 0.3, "Vzz_axis": "at 70° to the line to its nearest atom, an H", "isotope": "14N", "quadrupole_coupling_size_MHz": 5.18, "highest_NQR_line_MHz": 4.28}, "S1": {"Vzz_1e21_V_per_m2": 1.07, "asymmetry": 0.94, "isotope": "33S", "quadrupole_coupling_size_MHz": 1.79, "highest_NQR_line_MHz": 1.02}, "S2": {"Vzz_1e21_V_per_m2": 3.82, "asymmetry": 0.52, "isotope": "33S", "quadrupole_coupling_size_MHz": 6.41, "highest_NQR_line_MHz": 3.35}}}, "structure": {"cell": {"a": 7.899, "b": 8.155, "c": 11.198, "alpha": 104.43, "beta": 92.49, "gamma": 122.3}, "sites": [["C", "2i", -0.0038, 0.2098, 0.3587], ["C", "2i", 0.0516, 0.5308, 0.6621], ["C", "2i", 0.0752, 0.4013, 0.3437], ["C", "2i", 0.2036, 0.9099, 0.6266], ["C", "2i", 0.1711, 0.8961, 0.143], ["C", "2i", 0.2045, 0.0859, 0.2029], ["C", "2i", 0.2123, 0.8537, 0.0242], ["C", "2i", 0.253, 0.651, 0.6493], ["C", "2i", 0.275, 0.2324, 0.1404], ["C", "2i", 0.2792, -0.0022, 0.9619], ["C", "2i", 0.3279, 0.838, 0.6297], ["C", "2i", 0.3076, 0.1849, 0.0189], ["H", "2i", -0.0091, 0.3815, 0.6717], ["H", "2i", 0.1128, 0.7816, 0.19], ["H", "2i", 0.1896, 0.7071, 0.9811], ["H", "2i", 0.2595, 0.057, 0.6149], ["H", "2i", 0.3493, 0.5943, 0.6519], ["H", "2i", 0.3113, -0.0337, 0.869], ["H", "2i", 0.3574, 0.2957, 0.9689], ["H", "2i", 0.3904, 0.5529, 0.4078], ["H", "2i", 0.4835, 0.9288, 0.6171], ["O", "2i", 0.0388, 0.9186, 0.3722], ["O", "2i", 0.2305, 0.5148, 0.1133], ["O", "2i", 0.3464, 0.2763, 0.4484], ["O", "2i", 0.4318, 0.3815, 0.7746], ["N", "2i", 0.2851, 0.5276, 0.3368], ["S", "2i", 0.1543, 0.1188, 0.3585], ["S", "2i", 0.3479, 0.4907, 0.2003]], "relaxed_in": "r²SCAN+rVV10", "starting_structure": "a measured one from the Crystallography Open Database"}, "ground_state": {"method": "r²SCAN+rVV10", "program": "dft", "energy_above_hull_meV_per_atom": 294, "magnetic_order": "none"}, "notes_on_the_results": {"notes": ["By Löwdin's projections, N's p orbital along the axis of Vzz holds 1.76 electrons, and the two across it 1.24 each on average. These counts move charge from anions to cations, so they compare only between sites with like neighbours, and to about 0.03 electron. In our tests such counts followed large changes of a gradient, but not always those of about 10%.", "Where the asymmetry is near 1, Vzz's sign and axis say little.", "The remaining notes are on the crystal's structure and ground state.", "Its volume ends 5% smaller than in the measured structure from which it began. The calculation leaves out thermal and zero-point expansion."]}, "run_times": {"this_property": ["r²SCAN+rVV10 single point with electric field gradients (56 atoms, 75 k-points): 28 s on 16 vCPUs (Intel Xeon).", "r²SCAN+rVV10 single point (56 atoms, 75 k-points): 90 s on 16 vCPUs (Intel Xeon).", "Together these used 31 vCPU-minutes."]}}